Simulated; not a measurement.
{"formula": "Mn2Sb", "space_group": "P4/nmm", "property": "phonon-limited electrical resistivity", "method": {"name": "An attempt at harmonic phonons and their coupling to each spin's electrons by linear response in PBEsol, without spin–orbit coupling, and then at the Boltzmann equation with the spins held as they came out, whose result our own script scales to the converged plasma energies", "program": "dft"}, "notes": ["Magnons and disorder of the spins are left out. They add to the resistivity and mix the two spins' currents, the more so the nearer the ordering temperature is, which isn't calculated here.", "These numbers are for spins that are held in order, which can itself make directions differ. If the real crystal orders only below 300 K, or not at all, then at 300 K its current isn't polarised, and any disordered moments may scatter more than the phonons do.", "It's in PBEsol since we don't run r²SCAN's linear response on magnets.", "The remaining notes are on the crystal's structure and ground state.", "r²SCAN can give a metal moments that are too large, or that the real one lacks, and can choose the wrong order.", "r²SCAN's large moments on Mn made several metals' volumes over 5% too large in our tests."], "caution": "Some of these results are doubtful; see the notes after them.", "values": {"resistivity_300K_microohm_cm": null}, "structure": {"origin_choice": 2, "cell": {"a": 4.169, "c": 6.505}, "sites": [["Mn", "2a", 0.75, 0.25, 0], ["Mn", "2c", 0.25, 0.25, 0.2885], ["Sb", "2c", 0.25, 0.25, 0.7204]], "relaxed_in": "r²SCAN", "starting_structure": "a measured one from the Crystallography Open Database"}, "measured": ["The measured Curie temperature is 550 K (quoted by Zhang et al., arXiv:2607.21894, 2026)."], "ground_state": {"method": "r²SCAN", "program": "dft", "energy_above_hull_meV_per_atom": 0, "magnetic_order": "ferrimagnetic", "kind_of_order_is_decided_in_this_method": false}, "notes_on_the_results": {"notes": ["No value is given. PBEsol loses or turns 41% of its moments, so the response would be of another state than the ground state's. Either state may be the real one.", "The run's numbers follow all the same. They may be far off.", "The DFT code relaxed the crystal again in PBEsol, starting from the ground state's magnetic order, where its volume is 18.5% smaller, its cell's proportions change by 3% and its atoms move by up to 0.15 Å. The moments within its atoms' spheres are 43% below the ground state's, and its net moment is 1.60 μB per formula unit, against the ground state's 0.88. Linear response gave its harmonic phonons and their coupling to each spin's electrons, on a mesh that stands for a supercell 12 Å wide.", "With the spins held as they came out, the Boltzmann equation gives a perfect crystal 52.5 μΩ cm from phonons at 300 K, as the inverse of its mean conductivity. It is 50.9 in the plane of a and b, and 56.2 along c. The mean free path, weighted by the current, is 2.85 nm. That is so short that a real crystal's resistivity would begin to saturate.", "Carriers, in PBEsol: those of the majority spin have a plasma energy of 2.81 eV and 0.47 states per eV per atom, with λ = 0.62 and λ_tr = 0.62. Those of the minority have a plasma energy of 2.37 eV and 0.34 states per eV per atom, with λ = 0.70 and λ_tr = 0.64. λ_tr counts each collision by how much it turns the current.", "By Ziman's formula, each spin's conductivity goes as its plasma energy squared over λ_tr. If only phonons scatter, and no collision flips a spin, the current's spin polarisation is then +18% in the mean over directions, and runs from −28% to +40% with the direction.", "By Drude's formula, the resistivity is scaled from the plasma energies on the Fermi surface's mesh to the converged ones. On half as many points along each axis of that mesh, it differs by up to 1%. For any spin that carries much of the current, the full mesh's density of states is within 3% of the converged one. The phonons' own mesh wasn't refined. At q = (0.5, 0, 0), q = (0.5, 0, 0.5), q = (0.5, 0.5, 0) and q = (0.5, 0.5, 0.5) in the reciprocal axes of the cell that is given, where a distortion would double the primitive cell, the phonons are merely interpolated, so an instability there could be missed.", "The remaining notes are on the crystal's structure and ground state.", "Learned potentials relaxed some other structures of this formula and put them higher, and DFT didn't calculate them, so one may still be lower.", "The magnetic order is undecided, since the lowest states are too close to rank with confidence."], "on_the_method": {"known_error": "It leaves out magnons and disorder of the spins, and in our tests it gave 0.24 to 0.79 times the measured resistivities of seven magnets that are ordered at 300 K, and Fe's current a polarisation of 21%, against 77% measured in a film (arXiv:2412.20531). Those runs had passed the checks that this one failed."}}, "run_times": {"this_property": ["PBEsol single point, 2 runs (6 atoms, spin-polarised): 7 s (96 k-points) and 18 s (968 k-points) on 4 vCPUs (Intel Xeon).", "PBEsol relaxation, 2 runs (6 atoms, 384 k-points, spin-polarised): 12 s (2 steps) and 28 s (9 steps) on 4 vCPUs (Intel Xeon).", "PBEsol DFPT electron–phonon coupling with its ground state and Boltzmann resistivity (6 atoms, 486 k-points, 18-point q-mesh, 9,216-point fine k- and q-mesh, spin-polarised): 15 min on 60 vCPUs (Intel Xeon).", "Together these used 15 vCPU-hours."]}}